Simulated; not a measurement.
{"guest": "F", "face": "Ti(0001)", "about": "F on the face and between the atoms under it. That bears on whether it gathers at the face of a growing film of Ti, or is buried in it.", "coverage": "1 F atom in the cell, or 1.9 on each nm²", "method": "Plane-wave PAW DFT in VASP 6.6.1, with its usual datasets at 450 eV. rev-vdW-DF2 made the structures, from the proposals of the learned potential PET-MAD. RPBE, BEEF-vdW and r²SCAN+rVV10 are single points on those, with all lengths scaled to each one's own lattice. The face is an ideal one, in a small cell with no other defect, and energies are electronic unless they say otherwise. The slab is Ti42, 11.5 Å thick with its lowest 14 atoms held, in a cell of 0.51 nm² by 25 Å. Its k-mesh is 3×3 for structures and 5×5 for energies, which are extrapolated from a Gaussian smearing of 0.2 eV, and have a dipole correction. The slab's runs have no spin, and each state was tested for a magnet from one start in rev-vdW-DF2. Against rev-vdW-DF2's, lengths are +1.8% in RPBE, +0.7% in BEEF-vdW, +0.6% in r²SCAN+rVV10. A depth is measured from the surface that a ball of radius 4 Å traces as it rolls over the film's nuclei. An atom is on the face where that is negative, shallow down to 2.15 Å, and deep from there to 4.3 Å.", "search": "PET-MAD relaxed 88 starts of the atom, on the face and under it, and found 10 minima that leave the other atoms on their sites. DFT relaxed the lowest few of each zone. A zone's state is the lowest that ended there. Any structure in which whole planes of the film had slid was set aside, even if lower, since these values are for the unfaulted film. PET-MAD then tried 13 bands between near minima, and 48 pushes of the atom. A top is the highest saddle that DFT converged on the lowest route that was found between two states, and was followed down on both sides. A route may begin at any site on the face whose depth is less than −0.8 Å, since moves along the face are taken to be easier. A lower state or route may exist, and a hop this near the face needn't have the bulk's barrier.", "known_errors": ["Our check against measurements, mostly quoted ones, had only lone atoms in pure metals, with no halogen and only two on a lattice site. It added the interstitials' zero-point energies. For the deepest H's energy against the enthalpy of solution in the bulk, in 14 cases (H), rev-vdW-DF2 was off by a mean 0.11 eV (24% of their mean size), and by 21% in the changes between them, which met our mark. The first figure is 42% in RPBE, 52% in BEEF-vdW and 23% in r²SCAN+rVV10. For the face's state against the deepest, beside the enthalpy of segregation, in 15 cases (C, S, Si and H), rev-vdW-DF2 was off by a mean 0.29 eV (23% of their mean size), and by 56% in the changes between them, which missed our mark. The first figure is 25% in RPBE, 25% in BEEF-vdW and 30% in r²SCAN+rVV10. Those on a lattice site were off by 0.70 eV (50%) and 0.75 eV (79%), against measurements that we had marked beforehand as weak.", "For the barriers against measured ones, most of which are of diffusion in the bulk and were set beside the inner hop's, in 15 cases (C, H, N and O), rev-vdW-DF2 was off by a mean 0.24 eV (18% of their mean size), and by 34% in the changes between them, which missed our mark. The first figure is 17% in RPBE, 19% in BEEF-vdW and 19% in r²SCAN+rVV10.", "In random samples, the differences between a case's states and tops moved by a mean 0.01 eV (1% of their mean size) and at most 0.10 eV, in 174 cases, with two more k-points each way in rev-vdW-DF2. Lone atoms' formation energies then moved by a mean 0.01 eV (1% of their mean size) and at most 0.14 eV, in 171 cases. The Bader charges' grid wasn't tested.", "Our DFT code, a second code with its own datasets, differed on the energies between states and tops by a mean 0.02 eV (1% of their mean size) and at most 0.14 eV, in 122 cases, and in r²SCAN+rVV10 by a mean 0.02 eV (1% of their mean size) and at most 0.15 eV, in 122 cases. It didn't repeat the formation energies.", "On lattice sites, a larger slab moved those differences in rev-vdW-DF2 by a mean 0.11 eV (13% of their mean size) and at most 0.53 eV, in 18 cases, and the formation energies by a mean 0.09 eV (5% of their mean size) and at most 0.59 eV, in 20 cases.", "Between the atoms, a larger slab moved those differences in rev-vdW-DF2 by a mean 0.08 eV (4% of their mean size) and at most 0.37 eV, in 9 cases, and the formation energies by a mean 0.05 eV (4% of their mean size) and at most 0.20 eV, in 9 cases.", "With three times the starts, on the same potential, 1 of 119 states and 1 of 15 tops were new or over 0.05 eV lower."], "states": {"on the face": {"formation_energy_eV": {"from": "HF less ½ H2, in the gas", "rev-vdW-DF2": -2.92, "RPBE": -2.59, "BEEF-vdW": -2.88, "r²SCAN+rVV10": -3.29, "range": "0.70 eV, 24% of their mean size", "signs": "agree"}, "in_rev-vdW-DF2": {"depth_Å": -1.57, "height_over_the_clean_face's_outermost_atoms_Å": 1.26, "nearest_neighbours_Å": {"Ti": [2.09, 2.09, 2.09]}, "bader_charge_e": -0.8, "largest_move_of_a_film_atom_Å": 0.09, "strain_energy_of_the_film_without_its_guests_on_the_structures_mesh_eV": 0.05, "wavenumbers_cm-1": "240 254 342", "it_and_its_neighbours_Å": "F 0.00 0.00 1.26; Ti -0.56 1.62 0.06; Ti 1.68 -0.33 0.06; Ti -1.12 -1.29 0.06"}}, "shallow": {"formation_energy_eV": {"from": "HF less ½ H2, in the gas", "rev-vdW-DF2": -0.4, "RPBE": 0.18, "BEEF-vdW": -0.19, "r²SCAN+rVV10": -0.74, "range": "0.92 eV, 244% of their mean size", "signs": "differ"}, "energy_over_that_on_the_face_eV": {"rev-vdW-DF2": 2.52, "RPBE": 2.77, "BEEF-vdW": 2.68, "r²SCAN+rVV10": 2.55, "range": "0.25 eV, 10% of their mean size", "signs": "agree"}, "in_rev-vdW-DF2": {"depth_Å": 0.68, "height_over_the_clean_face's_outermost_atoms_Å": -0.95, "nearest_neighbours_Å": {"Ti": [2.14, 2.14, 2.14, 2.16, 2.16, 2.16]}, "bader_charge_e": -0.93, "largest_move_of_a_film_atom_Å": 0.24, "strain_energy_of_the_film_without_its_guests_on_the_structures_mesh_eV": 0.47, "wavenumbers_cm-1": "301 327 329", "it_and_its_neighbours_Å": "F 0.00 0.00 -0.95; Ti 1.11 1.34 -2.19; Ti -1.72 0.29 -2.19; Ti 0.60 -1.64 -2.19; Ti -0.63 1.74 0.15; Ti 1.82 -0.33 0.16; Ti -1.19 -1.42 0.16"}}, "deep": {"formation_energy_eV": {"from": "HF less ½ H2, in the gas", "rev-vdW-DF2": -1.23, "RPBE": -0.64, "BEEF-vdW": -1.0, "r²SCAN+rVV10": -1.56, "range": "0.92 eV, 83% of their mean size", "signs": "agree"}, "energy_over_that_on_the_face_eV": {"rev-vdW-DF2": 1.69, "RPBE": 1.95, "BEEF-vdW": 1.88, "r²SCAN+rVV10": 1.73, "range": "0.26 eV, 14% of their mean size", "signs": "agree"}, "in_rev-vdW-DF2": {"depth_Å": 3.0, "height_over_the_clean_face's_outermost_atoms_Å": -3.32, "nearest_neighbours_Å": {"Ti": [2.16, 2.16, 2.16, 2.18, 2.18, 2.18]}, "bader_charge_e": -0.91, "largest_move_of_a_film_atom_Å": 0.19, "strain_energy_of_the_film_without_its_guests_on_the_structures_mesh_eV": 0.26, "wavenumbers_cm-1": "309 314 346", "it_and_its_neighbours_Å": "F 0.00 0.00 -3.32; Ti -1.16 -1.32 -4.58; Ti -0.56 1.67 -4.58; Ti 1.73 -0.34 -4.58; Ti -1.72 0.33 -2.02; Ti 1.15 1.33 -2.03; Ti 0.58 -1.66 -2.03"}}}, "barriers": {"rates": "By transition-state theory for one atom, at kT/h over the highest in free energy of the top and the two states, with no tunnelling or count of equivalent paths. Only that atom vibrates, harmonically and as in rev-vdW-DF2, with modes under 50 cm⁻¹ raised to that. At a top it has the two modes across its own motion.", "°C": [200, 300, 400], "from the face to the shallow state": {"route": "PET-MAD's route has 1 saddle.", "inward": {"barrier_eV": {"rev-vdW-DF2": 2.71, "RPBE": 2.9, "BEEF-vdW": 2.82, "r²SCAN+rVV10": 2.79, "range": "0.19 eV, 7% of their mean size"}, "rev-vdW-DF2_zero_point_change_to_the_top_eV": -0.01, "rev-vdW-DF2_prefactor_at_300_°C_per_s": "5.0e+12", "log10_rate_constant_per_s": {"rev-vdW-DF2": [-16.1, -11.0, -7.5], "RPBE": [-18.1, -12.7, -8.9], "BEEF-vdW": [-17.2, -12.0, -8.3], "r²SCAN+rVV10": [-16.9, -11.7, -8.1], "range": [2.0, 1.7, 1.4]}}, "outward": {"barrier_eV": {"rev-vdW-DF2": 0.19, "RPBE": 0.13, "BEEF-vdW": 0.14, "r²SCAN+rVV10": 0.24, "range": "0.11 eV, 63% of their mean size"}, "rev-vdW-DF2_zero_point_change_to_the_top_eV": -0.02, "rev-vdW-DF2_prefactor_at_300_°C_per_s": "6.7e+12", "log10_rate_constant_per_s": {"rev-vdW-DF2": [11.0, 11.3, 11.6], "RPBE": [11.6, 11.9, 12.0], "BEEF-vdW": [11.5, 11.8, 12.0], "r²SCAN+rVV10": [10.5, 10.9, 11.2], "range": [1.1, 1.0, 0.8]}}, "top_in_rev-vdW-DF2": {"depth_Å": 0.05, "height_over_the_clean_face's_outermost_atoms_Å": -0.51, "nearest_neighbours_Å": {"Ti": [2.03, 2.04, 2.19, 2.21]}, "bader_charge_e": -0.92, "largest_move_of_a_film_atom_Å": 0.54, "strain_energy_of_the_film_without_its_guests_on_the_structures_mesh_eV": 0.92, "wavenumbers_cm-1": "246 409", "it_and_its_neighbours_Å": "F 0.00 0.00 -0.51; Ti 1.92 0.28 0.07; Ti -1.73 -0.98 -0.02; Ti 0.49 -1.37 -2.14; Ti -0.72 2.00 0.09"}, "minima_on_its_two_sides_in_rev-vdW-DF2": {"outer": {"is": "on the face", "depth_Å": -1.58, "eV_against_the_top_on_the_structures_mesh": -2.7}, "inner": {"is": "shallow", "depth_Å": 0.67, "eV_against_the_top_on_the_structures_mesh": -0.18}}}, "from the shallow state to the deep state": "Unknown, which doesn't show that it's high. The search hadn't ended after 101 DFT calculations."}, "doubts": ["Some of these results are doubtful; see the notes after them."], "notes_on_the_results": {"doubts": ["The clean slab is 0.02 eV lower with spin in rev-vdW-DF2, with a moment of 5.1 μB. Every method's energy includes that gain, and the structure wasn't relaxed with it.", "The shallow state is 0.03 eV lower with spin in rev-vdW-DF2, with a moment of 7.6 μB. Every method's energy includes that gain, and the structure wasn't relaxed with it.", "The deep state is 0.02 eV lower with spin in rev-vdW-DF2, with a moment of 5.2 μB. Every method's energy includes that gain, and the structure wasn't relaxed with it."]}, "run_times": ["rev-vdW-DF2 single points on a crystal at several volumes in VASP (2 atoms): 539 s on 16 vCPUs (AMD EPYC).", "RPBE single points on a crystal at several volumes in VASP (2 atoms): 63 s on 16 vCPUs (AMD EPYC).", "BEEF-vdW single points on a crystal at several volumes in VASP (2 atoms): 542 s on 16 vCPUs (AMD EPYC).", "r²SCAN+rVV10 single points on a crystal at several volumes in VASP (2 atoms): 160 s on 16 vCPUs (AMD EPYC).", "a search with the learned potential PET-MAD, 5 runs (42 to 43 atoms): 3 to 326 s each on 16 vCPUs (AMD EPYC, Intel Xeon).", "rev-vdW-DF2 relaxation of a slab in VASP, with the learned potential PET-MAD choosing the steps, 9 runs (42 to 43 atoms): 1,529 to 4,338 s each on 16 vCPUs (AMD EPYC).", "rev-vdW-DF2 single point on a slab in VASP, with Bader's charges by critic2, 6 runs (42 to 43 atoms): 1,393 to 3,785 s each on 16 vCPUs (AMD EPYC, Intel Xeon).", "RPBE, BEEF-vdW and r²SCAN+rVV10 single points on a slab in VASP, 5 runs (42 to 43 atoms): 4,356 to 7,223 s each on 16 vCPUs (AMD EPYC).", "rev-vdW-DF2 test for spin in VASP (42 atoms): 10,992 s on 16 vCPUs (AMD EPYC).", "rev-vdW-DF2 test for spin, force constants of a guest, and single point without it in VASP, 4 runs (43 atoms): 7,830 to 10,865 s each on 16 vCPUs (AMD EPYC, Intel Xeon).", "rev-vdW-DF2 search for a saddle in VASP, with the learned potential PET-MAD choosing the steps, 4 runs (43 atoms): 3,035 to 4,850 s each on 16 vCPUs (AMD EPYC).", "rev-vdW-DF2 relaxations from a saddle's two sides in VASP, with the learned potential PET-MAD choosing the steps (43 atoms): 4,573 s on 16 vCPUs (Intel Xeon).", "rev-vdW-DF2 band between two minima in VASP, with the learned potential PET-MAD choosing the steps, 2 runs (43 atoms): 28,960 to 28,976 s each on 32 vCPUs (AMD EPYC).", "rev-vdW-DF2 relaxation of a molecule, and its single points in four functionals, in VASP, 2 runs (2 atoms): 132 to 278 s each on 16 vCPUs (AMD EPYC, Intel Xeon)."]}